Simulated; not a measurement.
{"title": "Dissociative adsorption, on bare Co(0001): MoCl₅ dissociates at its bond to Cl", "sort": "dissociative adsorption", "process": "Steps of this sort occur in chemical vapour and atomic layer deposition. These molecules and this surface are one of many combinations that were calculated for comparison, and need not be a working process.", "equation": "MoCl₅ → MoCl₄* + Cl*", "notation": "A star marks what is bound to the surface.", "surface": "bare Co(0001)", "molecules": ["MoCl₅, molybdenum pentachloride"], "series": [{"series": "on several surfaces: MoCl₅ dissociates at its bond to Cl", "what_changes": "the surface", "here": "bare Co(0001)"}, {"series": "on bare Co(0001): MCl₅ dissociates at its bond to Cl", "what_changes": "the central atom M", "here": "Mo"}, {"series": "on bare Co(0001): a precursor of Mo dissociates at its bond to Cl", "what_changes": "the rest of the precursor", "here": "MoCl₅"}, {"series": "on bare Co(0001): MoCl₅ loses one Cl after another, the first as it arrives from the gas", "what_changes": "the number of ligands already lost", "here": 0}], "method": {"slab": "The slab was cut from the bulk crystal, with 4 atomic layers. The lowest 2 are held at the bulk's places. The cell has r²SCAN+rVV10's own lattice constants. For this record DFT relaxed all but the 32 held atoms of the slab's 64 (Co₆₄), in a periodic cell of 9.85 by 9.85 Å at 120° (0.84 nm²) that is 25 Å high.", "dft": "Plane-wave PAW DFT in our DFT code, with a cutoff of 510 eV (around which the plane waves fade out), a 3×3 mesh of k-points shifted from Γ by 0.5 and 0.5 of a step, Gaussian smearing of 0.2 eV and a dipole correction. Each gas is one molecule in a box, at the same cutoff. Structures were converged on r²SCAN+rVV10's own forces, to 0.03 eV/Å unless a doubt says otherwise, by our optimiser, in which a learned potential only chooses the next point. Each energy is then a single point with a search for lower electronic states, magnetic ones included. That search keeps the metal's magnetic order.", "search": "Paths were searched with the potential PET-OMat (PET-OMat-S 1.0, learned from PBE with spin), with D3(BJ) added. From 6 choices of reacting atoms it relaxed 224 poses with the bonds half made, tried to climb from 32 of them to saddles, and drove the bonds from 20 other starts, and found 45 paths, repeats included. The choices were of these sorts: over one Co atom; with the molecule's Mo brought to a Co atom bonded to nine Co, and its Cl to a Co atom bonded to nine Co; with only the ligand brought to a Co atom bonded to nine Co. A second learned potential made 187 further searches for saddles and relaxed 200 poses of the adsorbed gas. The path that is given began as the second potential's proposal. 9 of the lowest paths were then tried in DFT. The record gives one that runs downhill from the gas if there is one, and otherwise the lowest, preferring those without side reactions. Each saddle has a negative curvature in DFT, and was followed down on both sides. A lower path, or another reaction altogether, may exist. Any barrier between the gas and the path's start wasn't searched for in DFT.", "zero_point_terms": "They are harmonic, from the vibrations of 7 atoms at and around the reacting bonds, with all the others held. Each is for r²SCAN+rVV10's own states, and needn't suit a method whose value is between others.", "warnings": "The optimiser's points go through the program's interface for dynamics, which can warn of a trajectory's energy whenever the search jumps to an unrelated structure. A real change of electronic state at a given structure shows against its single point, and is then listed as a doubt."}, "known_errors": ["This sort of step missed our check against measurements. Against 10 barriers from the gas to the dissociation of H₂, CH₄ and NH₃ on elemental metals, derived from experiments, r²SCAN+rVV10 was off by 0.34 eV on average (55% of their mean size), and too low in 9. Of 24 differences over 0.3 eV between those cases, r²SCAN+rVV10 had the right sign in 24, and was off by 0.26 eV (35%) on average. Most of the references are for a rigid face, where ours relaxes. That of H₂ on Ru is on the way in from the gas, where ours is a later saddle. No precursor was checked.", "In 97 random steps of this kind, searched with one potential, a second search with twice the tries found a path more than 0.1 eV lower, or one with no barrier, in 16, where barriers averaged 0.9 eV. Three slower ones hadn't ended, and neither search can find a mechanism that wasn't among its routes.", "On our structures, mostly of non-metals, VASP's single points repeated 133 of r²SCAN+rVV10's barriers to 0.008 eV on average (1% of their mean size), and 159 reaction energies to 0.012 eV (1%). A finer k-mesh moved such values by under 0.01 eV on average (under 1%), and by 0.17 eV at most.", "Energies are electronic ones, extrapolated to no smearing, with no zero-point, thermal or entropy terms and no spin–orbit coupling. They hold for this slab and coverage, and the slab's size wasn't varied for this case."], "doubts": ["Some of these results are doubtful; see the notes after them."], "reacting_bonds": {"site_and_mechanism": "with only the ligand brought to a Co atom bonded to nine Co", "bonds_to_break": ["Mo65–Cl67"], "pairs_that_the_search_drew_together": ["Cl67–Co52"]}, "outcome": "One saddle was found on the path.", "values": [{"quantity": "barrier, for a later part of the step", "definition": "The energy of the saddle less that of the path's start.", "eV": {"r²SCAN+rVV10": 0.06, "rev-vdW-DF2": 0.03, "RPBE": -0.12}, "agreement": "The slab's 2 methods with dispersion span 0.03 eV. RPBE, without dispersion, has the opposite sign to r²SCAN+rVV10.", "zero_point_term_to_add_eV": {"r²SCAN+rVV10": -0.01}}, {"quantity": "saddle's energy from the gas, for a later part of the step", "definition": "The energy of the saddle less that of the reactants apart. It's negative where the saddle lies below the gas's level.", "eV": {"r²SCAN+rVV10": -4.69, "rev-vdW-DF2": -4.04, "RPBE": -1.86}, "agreement": "The slab's 2 methods with dispersion agree on the sign, and span 0.65 eV, or 14% of r²SCAN+rVV10's value. RPBE, without dispersion, has the same sign as r²SCAN+rVV10.", "zero_point_term_to_add_eV": {"r²SCAN+rVV10": -0.02}}, {"quantity": "reverse barrier, for a part of the step", "definition": "The energy of the saddle less that of the path's end.", "eV": {"r²SCAN+rVV10": 0.29, "rev-vdW-DF2": 0.28, "RPBE": 0.22}, "agreement": "The slab's 2 methods with dispersion span 0.01 eV, or 3% of r²SCAN+rVV10's value.", "zero_point_term_to_add_eV": {"r²SCAN+rVV10": -0.02}}, {"quantity": "largest rise", "definition": "Each method's own largest rise from one state to a later one, between the reactants and the products, among the states that it calculated. In r²SCAN+rVV10 it's from the path's start to the saddle.", "eV": {"r²SCAN+rVV10": 0.06, "rev-vdW-DF2": 0.03, "RPBE": 0.0}, "agreement": "The slab's 2 methods with dispersion span 0.03 eV.", "zero_point_term_to_add_eV": {"r²SCAN+rVV10": -0.01}}, {"quantity": "reaction energy", "definition": "The energy of the path's end less that of the reactants apart. It's negative where the step releases energy. The product is the minimum in which this path ends, and may not be the lowest.", "eV": {"r²SCAN+rVV10": -4.97, "rev-vdW-DF2": -4.32, "RPBE": -2.08}, "agreement": "The slab's 2 methods with dispersion agree on the sign, and span 0.65 eV, or 13% of r²SCAN+rVV10's value. RPBE, without dispersion, has the same sign as r²SCAN+rVV10.", "zero_point_term_to_add_eV": {"r²SCAN+rVV10": 0.0}}, {"quantity": "reaction energy to the lowest product found", "definition": "The same equation's energy, to the lowest product of a separate search over sites and conformers, which a learned potential proposed and DFT relaxed. No path to that product was calculated. This case's series take this value. Its route or site, before it relaxed: with the molecule's Mo brought to a Co atom bonded to nine Co, and its Cl to a Co atom bonded to nine Co. In it Cl66 is bonded to Co61, Co64 and Co49.", "eV": {"r²SCAN+rVV10": -5.34, "rev-vdW-DF2": -4.66, "RPBE": -2.27}, "agreement": "The slab's 2 methods with dispersion agree on the sign, and span 0.68 eV, or 13% of r²SCAN+rVV10's value. RPBE, without dispersion, has the same sign as r²SCAN+rVV10."}], "rate_constants": {"about": "log₁₀ of rates in s⁻¹ over one saddle at one site, by harmonic transition-state theory. Each takes its method's energies, and r²SCAN+rVV10's quantum vibrations of the atoms that the zero-point terms cover, with those under 50 cm⁻¹ raised to that. The spread is that of the methods with dispersion. It isn't the whole error, since tunnelling, other paths, anharmonic motion and the other atoms' entropy are left out. None is given where a barrier is too low for the theory, or from a molecule that the method binds by under 3kT. They haven't been checked against measurements, and aren't rates of growth or etching.", "tables": [{"of": "From the path's start over the saddle. The molecule can desorb instead, so this doesn't rank gases by how readily they react. That saddle is only a later part's, and an earlier one may lie higher.", "rates": [{"celsius": 100, "log10_per_second": {"r²SCAN+rVV10": 11.8, "rev-vdW-DF2": null, "RPBE": null}}, {"celsius": 200, "log10_per_second": {"r²SCAN+rVV10": 11.9, "rev-vdW-DF2": null, "RPBE": null}}, {"celsius": 300, "log10_per_second": {"r²SCAN+rVV10": 12.0, "rev-vdW-DF2": null, "RPBE": null}}, {"celsius": 400, "log10_per_second": {"r²SCAN+rVV10": 12.1, "rev-vdW-DF2": null, "RPBE": null}}]}, {"of": "Backwards from the path's end over the saddle. That saddle is only a later part's, and an earlier one may lie higher.", "rates": [{"celsius": 100, "log10_per_second": {"r²SCAN+rVV10": 9.2, "rev-vdW-DF2": 9.3, "RPBE": 10.2}, "spread_in_decades": 0.1}, {"celsius": 200, "log10_per_second": {"r²SCAN+rVV10": 10.1, "rev-vdW-DF2": 10.1, "RPBE": 10.8}, "spread_in_decades": 0.0}, {"celsius": 300, "log10_per_second": {"r²SCAN+rVV10": 10.6, "rev-vdW-DF2": 10.6, "RPBE": 11.2}, "spread_in_decades": 0.0}, {"celsius": 400, "log10_per_second": {"r²SCAN+rVV10": 11.0, "rev-vdW-DF2": 11.0, "RPBE": 11.5}, "spread_in_decades": 0.0}]}]}, "notes": ["In the potential, 3 of the 45 paths that were found reached the product with no saddle.", "rev-vdW-DF2's values are less sure, since the program warned of the path's start, the saddle and the path's end (changed order, lower energy magnetic state).", "RPBE's values are less sure, since the program warned of the path's start, the saddle and the path's end (lower energy magnetic state)."], "states": {"about": "All of these are r²SCAN+rVV10's, unless a key names another method. An atom's number is its place in the cell, and a bonded neighbour is any atom within about 1.3 times the sum of the covalent radii, which at a saddle can be a mere contact. Energies count from the surface before the step, with any arriving gas far away. An imaginary wavenumber is from DFT's curvature along a direction that the optimiser's model gave, so its size is a lower limit. Atoms' moments are Hirshfeld's. Where a molecule has no bound empty level, its LUMO is a state of its box. A d band's centre is taken from 10 eV below the Fermi level to 5 eV above. The dipole is the whole cell's, and is positive where its positive end is on top.", "in_order": [{"state": "the surface before the step", "is": "a minimum", "bonded_neighbours_Å": {"Co52": "9 Co at 2.39 to 2.46"}, "bader_charges_e": {"Co52": -0.02}, "moments_muB": {"cell": 114.57, "Co52": 1.8}, "work_function_eV": 5.11, "d_band_centres_from_the_fermi_level_eV": {"Co52": -1.72}, "cell's_moment_by_method_muB": {"r²SCAN+rVV10": 114.6, "rev-vdW-DF2": 106.6, "RPBE": 107.5}, "dipole_e_Å": 0.02}, {"state": "the arriving gas", "is": "a molecule of MoCl₅", "lengths_Å": {"Mo65–Cl67": 2.31}, "bonded_neighbours_Å": {"Mo65": "Cl70 2.22, Cl69 2.23, Cl66 2.24, Cl68 2.31, Cl67 2.31", "Cl67": "Mo65 2.31"}, "bader_charges_e": {"Mo65": 2.08, "Cl67": -0.46}, "moments_muB": {"molecule": 1.0, "Mo65": 0.79}, "homo_lumo_gap_eV": {"r²SCAN+rVV10": 0.49}}, {"state": "the path's start", "is": "a minimum", "energy_eV": -4.75, "lengths_Å": {"Mo65–Cl67": 2.81, "Cl67–Co52": 2.41}, "bonded_neighbours_Å": {"Co52": "Cl67 2.41, 9 Co at 2.42 to 2.49", "Mo65": "Cl69 2.32, Cl68 2.39, Cl70 2.51, Cl66 2.56, Cl67 2.81, Co64 2.57, Co59 2.62, Co60 3.00, Co63 3.02", "Cl67": "Co63 2.33, Co52 2.41, Co51 2.57, Mo65 2.81"}, "bader_charges_e": {"Co52": 0.14, "Mo65": 1.37, "Cl67": -0.57, "sum over the atoms from the gas": -1.4}, "moments_muB": {"cell": 117.87, "Co52": 1.81, "Mo65": 1.88, "Cl67": 0.09}, "work_function_eV": 5.81, "dipole_e_Å": -0.31, "other_bonds_since_the_reactants": "Co49–Cl70, Co51–Cl67, Co54–Cl66, Co58–Cl66, Co59–Mo65, Co59–Cl66, Co60–Mo65, Co60–Cl68 and 5 more formed"}, {"state": "the saddle", "is": "a saddle", "energy_eV": -4.69, "lengths_Å": {"Mo65–Cl67": 2.85, "Cl67–Co52": 2.39}, "imaginary_wavenumber_per_cm": 134, "bonded_neighbours_Å": {"Co52": "Cl67 2.39, 9 Co at 2.42 to 2.49", "Mo65": "Cl69 2.32, Cl68 2.38, Cl70 2.52, Cl66 2.61, Cl67 2.85, Co64 2.44, Co59 2.61, Co60 2.88, Co63 3.04", "Cl67": "Co63 2.34, Co52 2.39, Co51 2.54, Mo65 2.85"}, "bader_charges_e": {"Co52": 0.14, "Mo65": 1.35, "Cl67": -0.56, "sum over the atoms from the gas": -1.38}, "moments_muB": {"cell": 117.15, "Co52": 1.81, "Mo65": 1.45, "Cl67": 0.09}, "work_function_eV": 5.81, "dipole_e_Å": -0.31, "other_bonds_since_the_reactants": "Co49–Cl70, Co51–Cl67, Co54–Cl66, Co58–Cl66, Co59–Mo65, Co59–Cl66, Co60–Mo65, Co60–Cl68 and 4 more formed"}, {"state": "the path's end", "is": "a minimum", "energy_eV": -4.97, "lengths_Å": {"Mo65–Cl67": 3.87, "Cl67–Co52": 2.39}, "bonded_neighbours_Å": {"Co52": "Cl67 2.39, 9 Co at 2.41 to 2.55", "Mo65": "Cl69 2.29, Cl66 2.41, Cl68 2.44, Cl70 2.64, Co64 2.31, Co60 2.74, Co61 2.92, Co59 3.04", "Cl67": "Co51 2.25, Co63 2.37, Co52 2.39"}, "bader_charges_e": {"Co52": 0.16, "Mo65": 1.31, "Cl67": -0.54, "sum over the atoms from the gas": -1.44}, "moments_muB": {"cell": 116.78, "Co52": 1.85, "Mo65": 1.16, "Cl67": 0.1}, "work_function_eV": 5.45, "dipole_e_Å": -0.14, "other_bonds_since_the_reactants": "Co49–Cl70, Co50–Cl70, Co51–Cl67, Co57–Cl68, Co59–Mo65, Co59–Cl66, Co60–Mo65, Co60–Cl68 and 4 more formed"}]}, "structures": {"about": "Positions in Å of the reacting groups and the atoms that hold them, with the vacuum along +z. The slab is periodic in its plane, so two bonded atoms may be printed a cell apart. The minima and saddles are r²SCAN+rVV10's.", "the path's start": "Co49 -3.69 9.26 12.01; Co50 -4.94 11.41 11.95; Co51 -1.24 4.96 12.04; Co52 -2.44 7.13 12.04; Co54 -7.41 2.84 12.04; Co57 -8.61 9.25 11.95; Co58 -4.90 2.82 12.05; Co59 -6.14 4.96 11.94; Co60 -7.43 7.07 12.12; Co61 -6.15 9.26 12.07; Co63 -3.72 4.99 12.03; Co64 -4.93 7.16 11.93; Mo65 -5.50 6.10 14.20; Cl66 -6.11 3.63 14.02; Cl67 -2.72 5.74 14.00; Cl68 -7.80 6.72 14.42; Cl69 -5.05 5.88 16.47; Cl70 -4.90 8.54 14.06", "the saddle": "Co49 -3.70 9.24 12.06; Co50 -4.94 11.41 11.95; Co51 -1.24 4.96 12.05; Co52 -2.46 7.13 12.03; Co54 -7.42 2.84 12.04; Co57 -8.61 9.25 11.95; Co58 -4.91 2.82 12.06; Co59 -6.15 4.96 11.96; Co60 -7.41 7.07 12.11; Co61 -6.14 9.25 12.09; Co63 -3.72 4.98 12.01; Co64 -4.92 7.13 11.89; Mo65 -5.49 6.29 14.11; Cl66 -6.08 3.75 14.03; Cl67 -2.70 5.76 13.97; Cl68 -7.78 6.86 14.41; Cl69 -4.98 6.12 16.37; Cl70 -4.92 8.75 14.13", "the path's end": "Co49 -3.68 9.21 12.08; Co50 -4.93 11.39 12.01; Co51 -1.18 4.94 11.99; Co52 -2.47 7.13 12.07; Co54 -7.38 2.85 11.97; Co57 -8.63 9.26 12.05; Co58 -4.93 2.84 11.96; Co59 -6.16 5.00 12.16; Co60 -7.42 7.13 11.97; Co61 -6.17 9.26 11.99; Co63 -3.70 4.97 12.06; Co64 -4.92 7.12 11.94; Mo65 -5.71 7.30 14.10; Cl66 -6.31 5.00 14.50; Cl67 -2.27 5.56 13.86; Cl68 -8.07 7.91 14.15; Cl69 -4.26 7.30 15.87; Cl70 -5.08 9.87 14.00"}, "notes_on_the_results": {"doubts": ["At the path's start Mo65–Cl67 parted already. No saddle was located for that, and one may lie higher.", "Another proposed path, which might be lower, came to nothing in DFT. The path has a hump, at which no saddle was found.", "At the saddle none of the step's own bonds is clearly forming or breaking: each is either well beyond a bond's length or little changed by the unstable mode, in which Mo65 moves most. So it's either a very loose saddle or that of another motion on the way, such as a group's turning. Values that rest on it are this path's, and a better path may lie lower."]}, "run_times": ["search for the step's paths with the learned potential PET-OMat and D3(BJ) (70 atoms): 1,057 s on 16 vCPUs (Intel Xeon).", "first guesses at the step's saddles with the learned potential PET-OMat and D3(BJ) (70 atoms): 164 s on 16 vCPUs (AMD EPYC).", "searches for saddles and their ends with a learned potential, and not DFT, 3 runs (70 atoms): 22 to 184 s each on one shared H100.", "turning groups about their bonds, with no energies: 2 s on 4 vCPUs (AMD EPYC).", "relaxations with a learned potential, and not DFT, 2 runs (70 atoms): 37 to 41 s each on one shared H100.", "checks of the proposed structures with the learned potential PET-OMat and D3(BJ), 2 runs (70 atoms): 17 to 48 s each on 8 vCPUs (AMD EPYC, Intel Xeon).", "r²SCAN+rVV10 relaxation in our DFT code, with the learned potential PET-OMat choosing the steps, 8 runs (64 to 70 atoms): 420 to 2,545 s each on 16 vCPUs (AMD EPYC, Intel Xeon).", "r²SCAN+rVV10 single point in our DFT code, with a search for lower electronic states, 11 runs (64 to 70 atoms): 453 to 1,412 s each on 16 vCPUs (AMD EPYC, Intel Xeon).", "r²SCAN+rVV10 relaxation of a molecule in our DFT code, with the learned potential PET-MAD choosing the steps (6 atoms): 71 s on 8 vCPUs (AMD EPYC).", "r²SCAN+rVV10 single point of a molecule in our DFT code, with a search for lower electronic states (6 atoms): 48 s on 8 vCPUs (AMD EPYC).", "r²SCAN+rVV10 search for saddles and their ends in our DFT code, with the learned potential PET-OMat choosing the steps (70 atoms): 31,275 s on 16 vCPUs (AMD EPYC).", "search for the lowest product with the learned potential PET-OMat and D3(BJ) (70 atoms): 220 s on 16 vCPUs (AMD EPYC).", "rev-vdW-DF2 single point in our DFT code, with a search for lower electronic states, 2 runs (64 to 70 atoms): 186 to 199 s each on 16 vCPUs (AMD EPYC).", "RPBE single point in our DFT code, with a search for lower electronic states, 2 runs (64 to 70 atoms): 207 to 212 s each on 16 vCPUs (AMD EPYC).", "rev-vdW-DF2 single point of a molecule in our DFT code, with a search for lower electronic states (6 atoms): 30 s on 8 vCPUs (AMD EPYC).", "RPBE single point of a molecule in our DFT code, with a search for lower electronic states (6 atoms): 20 s on 8 vCPUs (AMD EPYC).", "rev-vdW-DF2 single points on 3 structures in our DFT code, with a search for lower electronic states (70 atoms): 2,728 s on 16 vCPUs (Intel Xeon).", "RPBE single points on 3 structures in our DFT code, with a search for lower electronic states (70 atoms): 966 s on 16 vCPUs (AMD EPYC).", "r²SCAN+rVV10 force constants by finite differences in our DFT code, 4 runs (64 to 70 atoms): 663 to 5,846 s each on 16 vCPUs (AMD EPYC, Intel Xeon).", "r²SCAN+rVV10 force constants by finite differences in our DFT code (6 atoms): 450 s on 8 vCPUs (Intel Xeon)."]}